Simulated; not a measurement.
{"formula": "CsCoBr3", "space_group": "C2/m", "property": "band gap", "method": {"name": "HSE06, without phonons or spin–orbit coupling", "program": "dft", "known_error": "In our tests on 44 magnetic insulators of 3d metals, HSE06 missed the measured gap, mostly an edge of absorption, by 0.7 eV on average, and was usually too wide."}, "notes": ["Whether the gap is direct is judged in the zone of the magnetic cell, which is twice as large as the crystal's primitive cell and folds its bands.", "Excitations within a partly filled d shell can absorb light far below this gap.", "The remaining notes are on the crystal's structure and ground state.", "r²SCAN+U+rVV10 can choose the wrong magnetic order, or give one to a crystal that really has none."], "caution": "The crystal's structure or ground state is in some doubt; see the notes after the results.", "values": {"band_gap_eV": 3.89, "gap_type": "indirect", "least_direct_gap_eV": 3.95, "sizes_of_the_largest_moments_within_atomic_spheres_μB": {"Co": 2.58}}, "structure": {"cell": {"a": 13.504, "b": 7.782, "c": 6.598, "beta": 102.44}, "sites": [["Cs", "4i", 0.1363, 0, 0.2643], ["Co", "4i", 0.4266, 0, 0.1521], ["Br", "4i", 0.3877, 0, 0.7682], ["Br", "8j", 0.1317, 0.2328, 0.747]], "relaxed_in": "r²SCAN+U+rVV10 (U = 2.3 eV on Co)", "starting_structure": "a calculated one from the Alexandria database"}, "ground_state": {"method": "r²SCAN+U+rVV10", "program": "dft", "energy_above_hull_meV_per_atom": 34, "band_gap_eV": 2.88, "magnetic_order": "antiferromagnetic"}, "notes_on_the_results": {"notes": ["The remaining notes are on the crystal's structure and ground state.", "The crystal's relaxation moved far from the starting structure.", "The crystal's relaxation began in space group P-1 with 10 atoms in the primitive cell, and ended within 0.03 Å of the higher symmetry of space group C2/m.", "The crystal lies 34 meV per atom above another structure of this formula, one built by analogy with a form of CsNiBr₃, in space group P6_3/mmc."]}, "run_times": {"this_property": ["HSE06 single point with band energies (20 atoms, 12 k-points, bands at 7 k-points, spin-polarised): 55 s on 32 vCPUs (Intel Xeon)."]}}